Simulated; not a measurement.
{"formula": "Mg2ZnSeS2", "space_group": "Cmc2_1", "property": "second-order optical susceptibility", "method": {"name": "r²SCAN perturbation theory to third order, for the electrons at low frequency with the ions held", "program": "The DFT code, with our own scripts for the figures over directions", "known_error": "In our tests on 17 crystals with gaps over 1.5 eV in r²SCAN, a main entry was typically 15% from the one measured with infrared light and at worst 3 times it, in NaNO₂, and small entries were far rougher."}, "notes": ["The response has local fields but no excitons, and keeps r²SCAN's own gap, which is about 3.4 eV on its k-mesh, though a mesh can miss the band edges.", "d is half of χ⁽²⁾, in Voigt's notation with x, y and z along a, b and c. Symmetry, and Kleinman's at low frequency, gives the entries that aren't listed, and all change sign in the inverted crystal.", "A powder's d is Kurtz and Perry's root mean square over orientations, which ignores phase matching. The largest d is a size, without its sign.", "Miller's ratio is the powder's d over the cube of the mean linear susceptibility.", "The remaining notes are on the crystal's structure and ground state.", "The gap in r²SCAN is typically 20 to 30% too narrow, by our tests."], "structure": {"cell": {"a": 11.991, "b": 6.971, "c": 6.532}, "sites": [["Mg", "8b", 0.1706, 0.1625, 0], ["Zn", "4a", 0, 0.3251, 0.4845], ["Se", "4a", 0, 0.3421, 0.8607], ["S", "8b", 0.163, 0.1692, 0.3759]], "relaxed_in": "r²SCAN", "starting_structure": "a calculated one from the Alexandria database"}, "values": {"powder_d_pm_per_V": 2.09, "largest_d_with_pump_and_harmonic_polarised_alike_pm_per_V": 3.54, "light_polarised_for_that_d": "along c", "d_pm_per_V": {"d33": 3.54, "d32": -2.17, "d31": -1.82}, "refractive_indices_for_light_polarised": {"along a": 2.092, "along b": 2.1, "along c": 2.131}, "miller_ratio_pm_per_V": 0.051}, "ground_state": {"method": "r²SCAN", "program": "dft", "energy_above_hull_meV_per_atom": 36, "magnetic_order": "none"}, "run_times": {"this_property": ["r²SCAN DFPT Raman tensors and χ⁽²⁾ with their ground state (12 atoms, 3×3×3 k-mesh, 5×5×5 k-mesh for the density and further k-points of its own for the field's response): 2.5 min on 16 vCPUs (AMD EPYC)."]}}